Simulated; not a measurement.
{"film": "Rh", "face": "Rh(100)", "precursor": "Rh(CH2CHCH2)(CO)2", "co_reactants": ["CH3OH"], "about": "A calculated cycle of thermal atomic layer deposition (ALD), in growth on one face of the film itself, so it says nothing of nucleation on another material. Its values are calculated, and use a measurement only where they say so. The precursor and the process may never have been tried, and volatility wasn't calculated. * marks an adsorbed species, (g) a gas and (s) a solid. Formulas show which atoms are joined, and no multiple bonds.", "caveat": "In rev-vdW-DF2's tests of this slab with Cl, CO and an adatom, a finer k-mesh than the energies' moved an energy of adsorption by up to 0.01 eV (0.6%), a wider cell (where the site was the same) by 0.007 eV (0.4%), and more held layers by 0.02 eV (1.1%), where the percentages are of those energies' mean size.", "series": ["Thermal ALD on Rh(100) with CH3OH, in which the metal's precursor changes", "Thermal ALD on Rh(100) from Rh(CH2CHCH2)(CO)2, in which the co-reactant changes", "Thermal ALD from Rh(CH2CHCH2)(CO)2 and CH3OH, in which the film or its face changes"], "conditions": "Rh(CH2CHCH2)(CO)2 at 10 Pa for 2 s, then CH3OH at 100 Pa for 10 s, each followed by 5 s in vacuum.", "method": {"slab": "The slab was cut from the crystal at rev-vdW-DF2's lattice (a = 3.811 Å), and is 7.6 Å thick, with its lowest 60% of atoms held. In rev-vdW-DF2 its surface energy is 14% above that of the lowest face that was tried, (111).", "dft": "Plane-wave PAW DFT in our DFT code. Each adsorbed fragment and each step was calculated alone on a slab about 11 to 14 Å wide. Learned potentials proposed poses and paths, and rev-vdW-DF2 gave the structures and the adsorbates' harmonic vibrations. r²SCAN+rVV10, optB88-vdW and RPBE are single points on those. optB88-vdW is close kin to rev-vdW-DF2, so their agreement shows little. RPBE has no dispersion, and can leave a molecule unbound on those structures, which acts as a false barrier to its landing, so its kinetics means little for bulky precursors.", "network": "The steps were listed by rule: the loss of each ligand, the scissions of small fragments, chosen transfers of H and of ligands, and the ways to volatile products. A step outside that list may be faster. A metal complex or silane that any of our cycles doses is taken only in the pose in which it lands, even where a step makes it on the face. Some have a form that is lower by 0.2 to about 2 eV, so such a step can be far too slow. A larger ligand breaks down only by the one or two routes that a rough search with the learned potential PET-MAD found easiest, and takes H in one order. That choice matters: for one Ru precursor, adding other cycles' carbon fragments cut the growth 7 to 600 times, and the precursor's own deposition thousands of times.", "rates": "Harmonic transition-state theory, on the adsorbates' own modes less a saddle's lowest, with those under 50 cm⁻¹ raised to that, and ideal gases with their full entropy. There's no tunnelling, and equivalent paths count once. Diffusion and a molecule's landing in its adsorbed state are assumed to have no barrier. An atom joins or leaves a solid, with no barrier, as a bare adatom. On a flat face a lone one usually lies well above the solid, so the last ligand may leave more easily at a real step or island. A metal atom can also do so with one of the face's O, as at a kink, and in a further run with one halogen. Either can give etching, which may or may not be real. Where DFT's layers of a compound film's own elements, or of Al or Zn, gather into islands, atoms also pass straight between those and the solids, which can speed etching as well as growth, though a step's values are a lone adatom's. Other atoms first have to leave theirs.", "simulation": "Our own mean-field rate equations, with 15 sites a nm² and nothing fitted to measurements, ran from the clean face for up to 100 cycles. Residues can go on building up for thousands, so even a growth that isn't marked as still changing may later fall, or stop. By-products never return, one with a metal, Si or B but no C or H leaves no faster than its vapour pressure in that functional allows (where it isn't also a reactant, and the calculated solids and 100 Pa of O2 can make it up; RPBE's is often many powers of ten above the others', and can give false etching), and the face keeps its structure. In a cycle, residues stay on top and block the face, and a solid that their chemical potentials favour is only noted. The precursor was also run by itself, on the steps that all its cycles on this face share, and once more with its metal's carbides, nitrides, oxides and phosphides free to grow and one atomic layer of the film within reach. Any carbon of its own can also become graphite, with no barrier, in a third such run, and in no other. In those three its own O, and its N except on a nitride, are crowded as its other fragments are. No other solid has a surface of its own, so the model can miss the growth of an oxide that ends a real window. The cycles ended sooner only where they repeated exactly, or were very slow to integrate. Any others are marked as still changing if their deposit varied by over 5% plus 0.005 atoms a nm² in the last 30, unless they swing. A swing's mean can depend on the time steps. Bare foreign adatoms that are under 1e-20 a site name no solid, unless the face also holds islands of them, or bare carbon chains.", "crowding": "A fragment's binding weakens as in DFT's layers of it, or of one with the same two or more atoms other than H, and steeply beyond the densest, which a small cell can make too sharp for a large ligand. Any other, and NH3, is raised by the layer's spreading pressure times its van der Waals footprint, and if it's volatile by at most its binding. Any attraction in DFT's layers is left out, unless single atoms gather into islands. A gas with a calculated vapour pressure counts as volatile above 1e-4 Pa, a sharp switch that can itself start or stop the growth. Only this cycle's own layers lend their curves, so another cycle on this face may crowd the same fragment differently. A molecule that may lie on top of the layer takes almost no room, so one that evaporates slowly can pile up past a layer. A metal complex's saddle is raised as its reactants are, and any other by the mean of its two sides. There are no hydrogen bonds between unlike species, so NH3 and H2O are hindered too much. In 5678 of our rev-vdW-DF2 calculations of a fragment or a saddle in a layer of another, made after this rule was chosen, the mean rise was 0.52 eV, and 0.80 eV by this rule, whose mean error was 0.50 eV (77% of the rises' mean size). 40% of those layers were of O, CO, Cl or F, and 75% on pure metals. A full layer can jam, since a step's products need their whole size in it, which can give a false lack of growth. Growth can be very sensitive to those sizes: making one residue 7% smaller cut one cycle's a hundredfold, and giving fragments that differ only in H their own sizes, in place of one, moved some onsets by over 200 K, in several functionals alike. The model also assumes that H crowds only H, that bare metal atoms crowd only each other, that a co-reactant's own O, N, halogen, Si, B, Al or Zn species crowd only each other (but for O beside a halide or oxide precursor), and that all the rest crowd each other. In DFT's layers those groups do crowd each other. The assumption stands in for a real layer's defects and for reactions on top of it, so the groups' amounts can add up to more than a real face holds. One further run has a single group. Where a layer was calculated in two cells, and its lone fragment binds more strongly in the wider one than in the narrower, that gain is left out, as is any smaller repulsion."}, "checks_against_measurements": ["This model missed our pass mark against published processes (70% of each outcome right, and temperatures within 50 K, better than guessing their median and 75% in order). So did an earlier version, whose cases guided its changes. It ran at its own doses, on flat faces, and is fitted to no case, but wasn't built blind to any. Growth counted, self-limited or not, at any temperature that the paper tried, unless one foreign solid stayed favoured. The figures are rev-vdW-DF2's. Its new cases are too few for a pass. Of 6 processes that grew the metal, it grew it in 3, but all of those are just old cases with one more dose. In 6 that grew an oxide or a nitride, it grew no metal, but nothing else either. For 7 precursors, its temperatures of decomposition were a mean 219 K from the published ones (42% of the absolute temperature; +162 K with its sign), or 120 K (23%; +40 K) if their carbon can become graphite, against 85 K for guessing their median. Many of the published ones are only upper bounds, and one is disputed. On the old cases, which are no test of the changes, it grew the metal in 19 of the 24 that did (RPBE in 4, and rev-vdW-DF2 in 2 if every adsorbate crowds every other), and wrongly in 3 of the 11 that didn't. It was off by 78 K (16%; +58 K) in 18 lowest reported temperatures of growth, against 47 K for guessing, and by 267 K (50%; +255 K) in 8 of decomposition, or 126 K (24%; +37 K) with graphite, against 86 K. Temperatures outside 50 to 650 °C count as those ends, and without graphite 9 of the 15 precursors didn't decompose below 650 °C. Most of the processes that grew the metal burn the ligands of Ru, Rh or Ir, and none confirms the model's growth from a chloride, or of a silicide or an aluminide.", "The model also missed our pass mark on published processes for Co, Cu, Ni, Pt, W and four nitrides, with no silicide or aluminide among them. They were listed beforehand, but the model was then changed after runs on closely related cycles, and a few weren't calculated. In rev-vdW-DF2 it grew the metal in 13 of 15 that did (7 if every adsorbate crowds every other, and 4 in RPBE), though two of those were only a Cu precursor's own decomposition. The count stayed at 13 until more of nitrogen's steps were added, which made it 14, but that came after these results had been seen, so the gain is no test. It grew the metal in just 2 of 12 more that had been set aside as poorer tests. It grew a conducting nitride in 2 of 10 that did, and only from 450 °C. Of 28 that gave an oxide, another nitride or nothing, it wrongly grew the conductor in 11 (4 with that crowding), and nothing in 14. With O₂ or O₃ as the only co-reactant, all 12 processes of Co, Cu, Ni and W really gave oxides, but it gave the metal in 7. It was off by a mean 122 K (23% of the absolute temperature; +89 K with its sign) in 11 lowest reported temperatures of growth, most of all on the nitrides, against 79 K for guessing their median. In 11 temperatures of decomposition, many only bounds and none on Cu or Ni, it was off by 264 K (51%; +264 K), or 135 K (26%; +84 K) with graphite, against 66 K. Those figures count as 650 °C the 2 that didn't grow below that, and the 7 that didn't decompose (1 with graphite).", "Against the tabulated enthalpies of 26 whole reactions of 12 precursors (halides, carbonyls and RuO₄), for each molecule of precursor, the mean absolute error was 1.57 eV (47% of the mean size) in rev-vdW-DF2, 1.59 (47%) in r²SCAN+rVV10, 1.94 (57%) in optB88-vdW and 1.76 (52%) in RPBE. Every one was too far uphill in every method, so the methods' spread doesn't show this error. VASP repeated three of them in all but RPBE, and was a further 0.05 to 0.36 eV uphill (2% to 13% of the error). In rev-vdW-DF2, 93 differences between them of over 0.3 eV (5.1 on average) were 15% off, and 95% had the right sign. So rev-vdW-DF2 missed our pass mark (0.5 eV and 15%). For 3 that burn two precursors' ligands, the mean absolute error was 5.53 eV (8.9% of the mean size) in rev-vdW-DF2, 4.46 (7.1%) in r²SCAN+rVV10, 5.67 (9.1%) in optB88-vdW and 4.88 (7.8%) in RPBE. So rev-vdW-DF2 missed our pass mark (the same).", "Against 15 barriers of small molecules on Ru, Rh, Ir and NiAl, derived from measurements (three are those of functionals that match molecular beams, one of them RPBE), the mean absolute error was 0.41 eV (46% of the mean size) in rev-vdW-DF2, 0.50 (55%) in r²SCAN+rVV10, 0.35 (39%) in optB88-vdW and 0.16 (18%) in RPBE. On average rev-vdW-DF2 put the 7 from the gas 0.56 eV (77%) too low, the 5 splittings on the surface 0.29 eV (31%) too low and the 3 recombinations 0.28 eV (22%) too high. In rev-vdW-DF2, 29 differences between them of over 0.2 eV (0.87 on average) were 58% off, and 86% had the right sign. So rev-vdW-DF2 missed our pass mark (0.2 eV and 25%, with differences under 50% off and 85% right in sign). RPBE met it. Trends between faces are barely tested. No measured case had a halogen, a precursor or a large ligand, or was on Mo or a silicide.", "Against 9 binding energies of H, O and small molecules on Ru, Rh and Ir, derived from measurements, the mean absolute error was 0.33 eV (29% of the mean size) in rev-vdW-DF2, 0.49 (43%) in r²SCAN+rVV10, 0.33 (29%) in optB88-vdW and 0.29 (25%) in RPBE. In rev-vdW-DF2, all of them were too strong. RPBE's error is mostly that of NH₃ and two alkanes, which it binds too weakly or not at all. In rev-vdW-DF2, 7 differences between them of over 0.2 eV (0.61 on average) were 25% off, and 100% had the right sign. So rev-vdW-DF2 missed our pass mark (0.2 eV and 25%, with differences under 50% off and 85% right in sign). Trends between faces are barely tested. No measured case had a halogen, a precursor or a large ligand, or was on Mo or a compound."], "this_network": {"fragments": 48, "steps": {"with a saddle": 75, "with no saddle on their lowest proposed path": 1}, "layers": 11}, "how_steps_are_given": "Each functional's list is the reaction energy and the barrier (electronic, in eV), and log10 of the rate constant per second at 200, 300 and 400 °C. All are for the bare face, and count from reactants that lie apart, so crowding changes them. A rate is the constant times each reactant's coverage, and a landing's is for one site at its dose's pressure. The bonds and the prefactor are rev-vdW-DF2's, and the prefactor goes with the electronic barrier at 300 °C. The lists of fastest steps rank only scissions, chosen transfers and desorption, and not additions or most other reverse steps, which may be faster.", "cycle": {"simulation": "rev-vdW-DF2's at 400 °C", "outcome": "no growth of Rh, with solid C favoured", "route": "A closed route for one unit of film, which doesn't run at any useful rate. It's pieced together from the commonest steps in any of that simulation's cycles, with a preference for taking up a co-reactant and for ordinary by-products.", "net": {"reaction": "Rh(CH2CHCH2)(CO)2(g) + 1/2 CH3OH(g) → Rh(s) + CH3CHCH2(g) + 1/2 HCHO(g) + 2 CO(g)", "electronic energy, and free energy at 200, 300 and 400 °C with each gas at 1 bar, in eV": {"rev-vdW-DF2": [1.24, -0.25, -0.53, -0.81], "r²SCAN+rVV10": [1.36, -0.14, -0.42, -0.69], "optB88-vdW": [1.18, -0.32, -0.6, -0.87], "RPBE": [1.3, -0.2, -0.48, -0.76]}, "agreement": "The functionals agree on the sign at 300 °C, where they differ by up to 0.18 eV, or 35% of its mean size.", "by_other_methods": {"about": "Enthalpy at 298 K, partly from measurement. The gases and the solid's free atoms are in each method, in Gaussians, with rev-vdW-DF2's vibrations. The atoms condense by their elements' measured enthalpies of sublimation (CRC Handbook, 2000), and a compound forms from its elements in rev-vdW-DF2. It has no spin–orbit coupling, whose lowering of a heavy atom would put deposition further downhill. No rate or simulation uses it. Against the tabulated enthalpies of 12 reductions of gaseous halides and oxides by H₂, the mean absolute error was 0.46 eV (20% of the mean size) in ωB97M-V, 0.55 (23%) in ωB97M(2) and 0.35 (15%) in CCSD(T). So ωB97M-V missed our pass mark (0.5 eV and 15%). On the 26 reactions by which the slabs' methods were checked, the mean absolute error was 0.72 eV (21% of the mean size) in ωB97M-V, 0.85 (25%) in ωB97M(2) and 0.32 (9.4%) in CCSD(T). On the 3 that burn ligands, the mean absolute error was 1.68 eV (2.7% of the mean size) in ωB97M-V, 1.68 (2.7%) in ωB97M(2) and 0.32 (2.1%) in CCSD(T) (on the 1 that gave a value). No scored case had Rh or Ir.", "enthalpy_at_25_°C_eV": {"CCSD(T)": 0.42, "ωB97M-V": 0.03, "ωB97M(2)": 0.67}}}, "doses": [{"dose": "Rh(CH2CHCH2)(CO)2", "sum": "Rh(CH2CHCH2)(CO)2(g) + CHC* → Rh(s) + CH3CHCH2(g) + 2 CO(g) + 2 C*", "steps": [{"step": "Rh(CH2CHCH2)(CO)2(g) → Rh(CH2CHCH2)(CO)2*", "rev-vdW-DF2": [-3.73, 0.0, 3.8, 3.7, 3.7], "r²SCAN+rVV10": [-4.36, 0.0, 3.8, 3.7, 3.7], "optB88-vdW": [-3.59, 0.0, 3.8, 3.7, 3.7], "RPBE": [-1.72, 0.0, 3.8, 3.7, 3.7]}, {"step": "Rh(CH2CHCH2)(CO)2* → Rh(CO)2* + CH2CHCH2*", "rev-vdW-DF2": [-0.37, 0.24, 11.5, 11.9, 12.2], "r²SCAN+rVV10": [-0.38, 0.31, 10.8, 11.3, 11.7], "optB88-vdW": [-0.44, 0.16, 12.4, 12.6, 12.8], "RPBE": [-0.48, 0.14, 12.6, 12.8, 13.0], "bonds_at_the_saddle": "Rh–C 3.06 Å", "log10_prefactor": 14.1}, {"step": "Rh(CO)2* → Rh(CO)* + CO*", "rev-vdW-DF2": [0.14, 0.18, 10.3, 10.6, 10.8], "r²SCAN+rVV10": [0.11, 0.11, 11.1, 11.3, 11.4], "optB88-vdW": [0.18, 0.22, 9.9, 10.2, 10.5], "RPBE": [0.23, 0.35, 8.6, 9.2, 9.6], "bonds_at_the_saddle": "Rh–O 3.03 Å", "log10_prefactor": 12.2}, {"step": "Rh(CO)* → Rh* + CO*", "rev-vdW-DF2": [-0.11, 0.23, 10.5, 11.0, 11.3], "r²SCAN+rVV10": [-0.09, 0.24, 10.4, 10.9, 11.2], "optB88-vdW": [-0.16, 0.17, 11.1, 11.5, 11.7], "RPBE": [-0.18, 0.12, 11.7, 11.9, 12.1], "bonds_at_the_saddle": "Rh–C 2.56 Å", "log10_prefactor": 13.0}, {"step": "CHC* → C2* + H*", "rev-vdW-DF2": [0.84, 1.5, -1.5, 1.1, 2.9], "r²SCAN+rVV10": [0.73, 1.49, -1.4, 1.2, 3.0], "optB88-vdW": [0.82, 1.49, -1.4, 1.1, 3.0], "RPBE": [0.9, 1.55, -2.1, 0.6, 2.5], "bonds_at_the_saddle": "C–H 1.63 Å", "log10_prefactor": 14.3}, {"step": "CH2CHCH2* + H* → CH3CHCH2*", "rev-vdW-DF2": [0.42, 0.64, 5.5, 6.8, 7.7], "r²SCAN+rVV10": [0.54, 0.73, 4.6, 6.1, 7.1], "optB88-vdW": [0.34, 0.63, 5.7, 6.9, 7.8], "RPBE": [0.22, 0.53, 6.8, 7.8, 8.6], "bonds_at_the_saddle": "C–H 1.38 Å", "log10_prefactor": 12.5}, {"step": "CH3CHCH2* → CH3CHCH2(g)", "rev-vdW-DF2": [1.43, 1.43, 2.0, 4.6, 6.4], "r²SCAN+rVV10": [1.71, 1.71, -0.9, 2.2, 4.4], "optB88-vdW": [1.41, 1.41, 2.3, 4.8, 6.6], "RPBE": [0.4, 0.4, 13.0, 13.1, 13.1], "log10_prefactor": 17.2}, {"step": "C2* → 2 C*", "rev-vdW-DF2": [-1.88, 0.79, 4.3, 5.7, 6.7], "r²SCAN+rVV10": [-2.01, 0.79, 4.3, 5.7, 6.7], "optB88-vdW": [-1.68, 0.91, 3.0, 4.6, 5.8], "RPBE": [-1.75, 0.85, 3.7, 5.2, 6.3], "bonds_at_the_saddle": "C–C 1.80 Å", "log10_prefactor": 12.7}, {"step": "CO* → CO(g)", "times": "2", "rev-vdW-DF2": [2.12, 2.12, -6.1, -2.3, 0.3], "r²SCAN+rVV10": [2.33, 2.33, -8.4, -4.2, -1.3], "optB88-vdW": [2.06, 2.06, -5.5, -1.8, 0.7], "RPBE": [1.66, 1.66, -1.3, 1.7, 3.7], "log10_prefactor": 16.3}, {"step": "Rh* → Rh(s)", "reaction_energy_eV": {"rev-vdW-DF2": -0.83, "r²SCAN+rVV10": -0.84, "optB88-vdW": -0.76, "RPBE": -0.67}}]}, {"dose": "CH3OH", "sum": "1/2 CH3OH(g) + 2 C* → 1/2 HCHO(g) + CHC*", "steps": [{"step": "CH3OH(g) → CH3OH*", "times": "1/2", "rev-vdW-DF2": [-0.67, 0.0, 5.2, 5.1, 5.1], "r²SCAN+rVV10": [-0.83, 0.0, 5.2, 5.1, 5.1], "optB88-vdW": [-0.71, 0.0, 5.2, 5.1, 5.1], "RPBE": [-0.08, 0.0, 2.6, 2.7, 2.8]}, {"step": "CH3OH* → CH3O* + H*", "times": "1/2", "rev-vdW-DF2": [-0.36, 0.46, 9.4, 9.9, 10.3], "r²SCAN+rVV10": [-0.49, 0.46, 9.4, 9.9, 10.3], "optB88-vdW": [-0.35, 0.52, 8.9, 9.5, 9.9], "RPBE": [-0.13, 0.68, 7.1, 8.0, 8.6], "bonds_at_the_saddle": "O–H 1.33 Å", "log10_prefactor": 14.0}, {"step": "CH3O* → HCHO* + H*", "times": "1/2", "rev-vdW-DF2": [-0.36, 0.51, 8.5, 9.2, 9.7], "r²SCAN+rVV10": [-0.49, 0.47, 8.9, 9.5, 10.0], "optB88-vdW": [-0.22, 0.6, 7.6, 8.4, 9.1], "RPBE": [-0.09, 0.67, 6.8, 7.8, 8.5], "bonds_at_the_saddle": "C–H 1.60 Å", "log10_prefactor": 13.7}, {"step": "HCHO* → HCHO(g)", "times": "1/2", "rev-vdW-DF2": [1.52, 1.52, 1.5, 4.2, 6.1], "r²SCAN+rVV10": [1.85, 1.85, -2.1, 1.3, 3.6], "optB88-vdW": [1.44, 1.44, 2.3, 4.9, 6.7], "RPBE": [0.63, 0.63, 10.9, 12.0, 12.7], "log10_prefactor": 17.6}, {"step": "2 C* → C2*", "rev-vdW-DF2": [1.88, 2.67, -15.5, -10.6, -7.1], "r²SCAN+rVV10": [2.01, 2.8, -16.9, -11.7, -8.0], "optB88-vdW": [1.68, 2.59, -14.7, -9.9, -6.5], "RPBE": [1.75, 2.6, -14.7, -9.9, -6.5], "bonds_at_the_saddle": "C–C 1.80 Å", "log10_prefactor": 12.9}, {"step": "C2* + H* → CHC*", "rev-vdW-DF2": [-0.84, 0.66, 5.7, 6.9, 7.8], "r²SCAN+rVV10": [-0.73, 0.76, 4.6, 6.1, 7.1], "optB88-vdW": [-0.82, 0.67, 5.6, 6.8, 7.7], "RPBE": [-0.9, 0.65, 5.8, 7.0, 7.8], "bonds_at_the_saddle": "C–H 1.63 Å", "log10_prefactor": 12.7}]}]}, "competing_reactions": {"fastest_steps_of_each_reactant_and_ligand": {"Rh(CH2CHCH2)(CO)2*": [{"step": "Rh(CH2CHCH2)(CO)2* → Rh(CH2CHCH2)(CO)* + CO*", "rev-vdW-DF2": [-0.24, 0.15, 12.2, 12.4, 12.6], "r²SCAN+rVV10": [-0.26, 0.14, 12.2, 12.5, 12.7], "optB88-vdW": [-0.27, 0.09, 12.8, 12.9, 13.0], "RPBE": [-0.25, 0.08, 12.9, 13.0, 13.1], "bonds_at_the_saddle": "Rh–C 2.51 Å", "log10_prefactor": 13.7}, {"step": "Rh(CH2CHCH2)(CO)2* → Rh(CO)2* + CH2CHCH2*", "values": "as above"}, {"step": "Rh(CH2CHCH2)(CO)2* → Rh(CH2CHCH)(CO)2* + H*", "rev-vdW-DF2": [-0.23, 0.33, 10.6, 11.0, 11.4], "r²SCAN+rVV10": [-0.26, 0.34, 10.5, 11.0, 11.3], "optB88-vdW": [-0.24, 0.37, 10.2, 10.7, 11.1], "RPBE": [-0.13, 0.38, 10.1, 10.6, 11.0], "bonds_at_the_saddle": "C–H 1.62 Å", "log10_prefactor": 14.0}, {"step": "Rh(CH2CHCH2)(CO)2* → Rh(CH2CHCH2)(CO)2(g)", "rev-vdW-DF2": [3.73, 3.73, -20.9, -14.0, -9.1], "r²SCAN+rVV10": [4.36, 4.36, -27.6, -19.5, -13.9], "optB88-vdW": [3.59, 3.59, -19.4, -12.7, -8.1], "RPBE": [1.72, 1.72, 0.5, 3.7, 5.9], "log10_prefactor": 18.8}], "CH3OH*": [{"step": "CH3OH* → CH3OH(g)", "rev-vdW-DF2": [0.67, 0.67, 9.3, 10.3, 11.1], "r²SCAN+rVV10": [0.83, 0.83, 7.6, 9.0, 9.9], "optB88-vdW": [0.71, 0.71, 8.9, 10.0, 10.7], "RPBE": [0.08, 0.08, 13.0, 13.1, 13.1], "log10_prefactor": 16.2}, {"step": "CH3OH* → CH3O* + H*", "values": "as above"}, {"step": "CH3OH* → CH2OH* + H*", "rev-vdW-DF2": [-0.23, 0.48, 8.1, 8.7, 9.1], "r²SCAN+rVV10": [-0.34, 0.43, 8.6, 9.1, 9.5], "optB88-vdW": [-0.16, 0.58, 7.0, 7.8, 8.4], "RPBE": [0.04, 0.72, 5.6, 6.6, 7.4], "bonds_at_the_saddle": "C–H 1.45 Å", "log10_prefactor": 12.9}], "CH2CHCH2*": [{"step": "CH2CHCH2* → CH2CHCH* + H*", "rev-vdW-DF2": [-0.13, 0.35, 10.2, 10.6, 10.9], "r²SCAN+rVV10": [-0.21, 0.31, 10.6, 10.9, 11.2], "optB88-vdW": [-0.04, 0.44, 9.2, 9.8, 10.2], "RPBE": [0.02, 0.48, 8.7, 9.4, 9.9], "bonds_at_the_saddle": "C–H 1.62 Å", "log10_prefactor": 13.7}], "CO*": [{"step": "CO* → CO(g)", "values": "as above"}, {"step": "CO* → C* + O*", "rev-vdW-DF2": [0.24, 2.0, -8.6, -5.0, -2.5], "r²SCAN+rVV10": [0.05, 2.01, -8.7, -5.1, -2.5], "optB88-vdW": [0.37, 2.13, -10.0, -6.1, -3.4], "RPBE": [0.64, 2.31, -11.9, -7.7, -4.8], "bonds_at_the_saddle": "C–O 1.87 Å", "log10_prefactor": 12.6}]}, "the_precursor_alone": {"about": "One dose and purge of the precursor on the clean face at 400 °C, in rev-vdW-DF2's simulation.", "gases_given_off_less_taken_up_per_nm2": {"H2(g)": 10, "CO(g)": 8.7, "Rh(CH2CHCH2)(CO)2(g)": -4.4, "C2H2(g)": 0.49}, "left_on_each_nm2": {"C*": 12}, "one_of_its_routes": "Rh(CH2CHCH2)(CO)2(g) → Rh(s) + 2 CO(g) + 5/2 H2(g) + 3 C*", "steps": [{"step": "Rh(CH2CHCH2)(CO)2(g) → Rh(CH2CHCH2)(CO)2*", "values": "as above"}, {"step": "Rh(CH2CHCH2)(CO)2* → Rh(CH2CHCH)(CO)2* + H*", "values": "as above"}, {"step": "Rh(CH2CHCH)(CO)2* → Rh(CO)2* + CH2CHCH*", "rev-vdW-DF2": [-0.27, 0.2, 11.0, 11.3, 11.6], "r²SCAN+rVV10": [-0.33, 0.19, 11.0, 11.4, 11.6], "optB88-vdW": [-0.24, 0.2, 10.9, 11.3, 11.6], "RPBE": [-0.32, 0.17, 11.2, 11.6, 11.8], "bonds_at_the_saddle": "Rh–C 2.65 Å", "log10_prefactor": 13.1}, {"step": "Rh(CO)2* → Rh(CO)* + CO*", "values": "as above"}, {"step": "CH2CHCH* → CH2CCH* + H*", "rev-vdW-DF2": [-0.34, 0.24, 11.4, 11.7, 11.9], "r²SCAN+rVV10": [-0.38, 0.25, 11.3, 11.6, 11.8], "optB88-vdW": [-0.31, 0.29, 10.9, 11.3, 11.6], "RPBE": [-0.32, 0.26, 11.2, 11.5, 11.8], "bonds_at_the_saddle": "C–H 1.56 Å", "log10_prefactor": 13.8}, {"step": "CH2CCH* → CHCCH* + H*", "rev-vdW-DF2": [0.21, 0.82, 6.1, 7.3, 8.2], "r²SCAN+rVV10": [0.14, 0.79, 6.4, 7.6, 8.5], "optB88-vdW": [0.29, 0.93, 4.9, 6.4, 7.4], "RPBE": [0.32, 0.93, 4.9, 6.4, 7.4], "bonds_at_the_saddle": "C–H 1.43 Å", "log10_prefactor": 14.6}, {"step": "CHCCH* → CHC* + CH*", "rev-vdW-DF2": [-0.73, 0.86, 4.3, 5.8, 6.9], "r²SCAN+rVV10": [-0.85, 0.86, 4.3, 5.8, 6.9], "optB88-vdW": [-0.63, 0.95, 3.4, 5.1, 6.3], "RPBE": [-0.68, 0.93, 3.6, 5.2, 6.4], "bonds_at_the_saddle": "C–C 1.79 Å", "log10_prefactor": 13.4}, {"step": "Rh(CO)* → Rh* + CO*", "values": "as above"}, {"step": "CHC* → C2* + H*", "values": "as above"}, {"step": "C2* → 2 C*", "values": "as above"}, {"step": "CO* → CO(g)", "times": "2", "values": "as above"}, {"step": "CH* → C* + H*", "rev-vdW-DF2": [-0.2, 0.64, 7.6, 8.6, 9.3], "r²SCAN+rVV10": [-0.31, 0.61, 8.0, 9.0, 9.6], "optB88-vdW": [-0.14, 0.74, 6.7, 7.8, 8.7], "RPBE": [-0.11, 0.73, 6.7, 7.9, 8.7], "bonds_at_the_saddle": "C–H 1.39 Å", "log10_prefactor": 14.3}, {"step": "2 H* → H2*, with no saddle by assumption", "times": "5/2", "note": "Many starts of H2* fell apart as they relaxed on the learned potential PET-MAD, so the simulation lets it split and rejoin with no saddle, beside any path that has one. DFT didn't test that.", "reaction_energy_eV": {"rev-vdW-DF2": 0.99, "r²SCAN+rVV10": 1.2, "optB88-vdW": 0.89, "RPBE": 0.8}}, {"step": "H2* → H2(g)", "times": "5/2", "rev-vdW-DF2": [0.05, 0.05, 11.3, 11.2, 11.2], "r²SCAN+rVV10": [0.08, 0.08, 11.0, 11.0, 11.0], "optB88-vdW": [0.07, 0.07, 11.1, 11.1, 11.1], "RPBE": [-0.05, 0.0, 12.4, 12.1, 11.9], "log10_prefactor": 11.7}, {"step": "Rh* → Rh(s)", "values": "as above"}]}, "by_thermodynamics": {"about": "Each reactant's most favourable overall reaction by itself or with the film, whatever its rate, among the calculated solids and this network's gases, by rev-vdW-DF2's free energy at 300 °C.", "Rh(CH2CHCH2)(CO)2": {"reaction": "Rh(CH2CHCH2)(CO)2(g) → Rh(s) + 11/4 C(s) + CO2(g) + 5/4 CH4(g)", "electronic energy, and free energy at 200, 300 and 400 °C with each gas at 1 bar, in eV": {"rev-vdW-DF2": [-2.98, -3.39, -3.47, -3.55], "r²SCAN+rVV10": [-3.1, -3.51, -3.59, -3.67], "optB88-vdW": [-2.92, -3.33, -3.41, -3.49], "RPBE": [-2.18, -2.58, -2.67, -2.74]}, "agreement": "The functionals agree on the sign at 300 °C, where they differ by up to 0.92 eV, or 28% of its mean size."}, "CH3OH": {"reaction": "CH3OH(g) → 1/4 CO2(g) + 3/4 CH4(g) + 1/2 H2O(g)", "electronic energy, and free energy at 200, 300 and 400 °C with each gas at 1 bar, in eV": {"rev-vdW-DF2": [-0.68, -0.99, -1.04, -1.09], "r²SCAN+rVV10": [-0.7, -1.01, -1.06, -1.11], "optB88-vdW": [-0.68, -0.99, -1.04, -1.1], "RPBE": [-0.78, -1.09, -1.15, -1.2]}, "agreement": "The functionals agree on the sign at 300 °C, where they differ by up to 0.11 eV, or 10% of its mean size."}}, "decomposition_in_the_gas": {"method": "Single points in Gaussian bases in our DFT code, on PBE0-D3(BJ) structures, for the single steps that a search with the learned potential OrbMol-v2 found likeliest. Saddles have transition-state theory's rates, and bonds that break without one a ceiling, from rejoining at every collision. The rates are for 10 Pa of the vapour in 100 Pa of N2, and are forward ones alone, so less is lost where the products rejoin. Surfaces, chains and routes of several steps aren't counted, and can be far faster. Against 5 measured rates of silanes' and aluminium alkyls' eliminations at high pressure, the rates were off by a mean factor of 18.1 in ωB97M-V, 19.8 in PBE0-D3(BJ) and 86.0 in r²SCAN-D4. As free-energy barriers, in ωB97M-V, 8 differences between them of over 0.2 eV (0.68 on average) were 29% off, and 100% had the right sign. So ωB97M-V missed our pass mark (tenfold, with differences under 50% off and 85% right in sign). No transition metal's rate was checked, nor the slowing at low pressure. These rates aren't in the simulation.", "Rh(CH2CHCH2)(CO)2": {"fastest_at_400_°C": "Rh(CH2CHCH2)(CO)2 → Rh(CH2CHCH2)(CO) + CO", "log10 of a ceiling on the calculated channels' forward rate per second at 200, 300 and 400 °C": {"ωB97M-V": [-1.3, 1.8, 3.7], "PBE0-D3(BJ)": [-3.8, 0.0, 2.5], "r²SCAN-D4": [-5.3, -1.3, 1.5], "ωB97M(2)": [-3.3, 0.4, 2.8], "CCSD(T)": [-2.2, 1.2, 3.3]}}, "CH3OH": {"fastest_at_400_°C": "CH3OH → CH3 + OH", "log10 of a ceiling on the calculated channels' forward rate per second at 200, 300 and 400 °C": {"ωB97M-V": [-27.2, -20.1, -15.0], "PBE0-D3(BJ)": [-26.3, -19.3, -14.4], "r²SCAN-D4": [-24.5, -17.9, -13.2], "ωB97M(2)": [-27.5, -20.3, -15.2], "CCSD(T)": [-26.8, -19.7, -14.8]}}}}, "simulated_growth": {"about": "Simulated every 25 °C. Growth is the metal's atoms a nm² in the last cycle, and counts from 0.15. It's unlimited, as in chemical vapour deposition, if it's over 30 or if a dose of the precursor by itself still deposits over a quarter as much after 200 to 1,900 s of it, on the shared steps, which lack any traps or routes that this cycle's add. That deposit may then still be changing, by tenfold or more. What one reactant deposits otherwise is named at about that share, and etching is a net loss of the metal. Such rates assume an endless supply of gas. Self-limited growth needn't be saturated, since the cycle may clear the residues that stop a reactant by itself. A window is where growth is self-limited, the metal's share of the deposit is within 9 at.% of the film's, the precursor doesn't go on depositing with its residues, and no foreign solid is named. One is named only if it's favoured at the end of every dose (in unlimited growth, of the precursor's), among the elements and the incomplete set of compounds, nearly all binary, that were calculated. The face also has to hold over one atom a nm² of each of its foreign elements, even if only in whole ligands, so a solid may be favoured within a window too. Of several, the one that gains most for each of its atoms is named, though another may be more stable. All four functionals put every checked deposition from a halide, a carbonyl or RuO4 too far uphill, by about half of its enthalpy's mean size, so a lack of growth, or etching, may be false even where they agree.", "doubt": "The precursor's carbon has no sink in the model's main runs, so any that stays shuts the face, and limits the growth by assumption. A lack of deposition by the precursor alone, or a window's upper end, is therefore no sign that it's stable. In the other limit, if its carbon can also become graphite with no barrier, which may be too easy, the precursor alone first goes on depositing at 175 °C in rev-vdW-DF2. Only bare C atoms and chains become graphite, so any other fragments can jam the face, and delay that by over 100 K. Near or below the simulated amounts of C*, DFT's layers rebuild the face or react, so their saturation is unsure, and a real face may go on reacting.", "rev-vdW-DF2": {"outcomes": {"50 to 650 °C": "no growth of Rh, with solid C favoured"}, "°C": [100, 150, 200, 250, 300, 350, 400], "Rh in a cycle": [0, 0, 0, 0, 0, 0, 0], "Rh from the precursor alone, with no sink for its carbon": [0, 0, 0, 0, 0, 0, 0], "Rh from the precursor alone, if its residues can form solids, and its carbon graphite, with no barrier": [0, 0.024, 2.8, 18, 170, 1600, 11000], "C left in broken ligands by its first dose": [7.7, 13, 13, 13, 13, 12, 12], "at_400_°C_where_the_cycles_give_no_growth": {"left_on_each_nm2": {"C*": 12}, "most_limiting_step": "C2H2* → C2H2(g), in the dose and purge of CH3OH. Its barrier on the bare face is 3.34 eV. Made ten times faster both ways, it raises the growth a few cycles later from 0.00017 to 0.00096, the most of 24 tried that pile up no residue. Over the last 20 of 200 more cycles the mean growth is 0.0011 with that haste, and 0.00017 without."}}, "r²SCAN+rVV10": {"outcomes": {"50 to 650 °C": "no growth of Rh, with solid C favoured"}, "°C": [100, 150, 200, 250, 300, 350, 400], "Rh in a cycle": [0, 0, 0, 0, 0, 0, 0], "Rh from the precursor alone, with no sink for its carbon": [0.019, 0, 0, 0, 0, 0, 0], "Rh from the precursor alone, if its residues can form solids, and its carbon graphite, with no barrier": [0.0078, 0.031, 2.0, 20, 200, 1800, 13000], "C left in broken ligands by its first dose": [6.8, 12, 13, 13, 13, 13, 12], "at_400_°C_where_the_cycles_give_no_growth": {"left_on_each_nm2": {"C*": 12}, "most_limiting_step": "C2H2* → C2H2(g), in the dose and purge of CH3OH. Its barrier on the bare face is 3.66 eV. Made ten times faster both ways, it raises the growth a few cycles later from 1.1e-05 to 0.00021, the most of 28 tried that pile up no residue. Over the last 20 of 200 more cycles the mean growth is 0.00058 with that haste, and 9.5e-05 without."}}, "optB88-vdW": {"outcomes": {"50 to 650 °C": "no growth of Rh, with solid C favoured"}, "°C": [100, 150, 200, 250, 300, 350, 400], "Rh in a cycle": [0, 0, 0, 0, 0, 0, 0], "Rh from the precursor alone, with no sink for its carbon": [0, 0, 0, 0, 0, 0, 0], "Rh from the precursor alone, if its residues can form solids, and its carbon graphite, with no barrier": [0.013, 0.03, 2.2, 20, 190, 1800, 12000], "C left in broken ligands by its first dose": [9.6, 13, 13, 13, 13, 12, 12], "at_400_°C_where_the_cycles_give_no_growth": {"left_on_each_nm2": {"C*": 12}, "most_limiting_step": "C2H2* → C2H2(g), in the dose and purge of CH3OH. Its barrier on the bare face is 3.20 eV. Made ten times faster both ways, it raises the growth a few cycles later from 0.0025 to 0.018, the most of 19 tried that pile up no residue. Over the last 20 of 200 more cycles the mean growth is 0.018 with that haste, and 0.0025 without."}}, "RPBE": {"outcomes": {"50 to 650 °C": "no growth of Rh, with solid C favoured"}, "°C": [100, 150, 200, 250, 300, 350, 400], "Rh in a cycle": [0, 0, 0, 0, 0, 0, 0], "Rh from the precursor alone, with no sink for its carbon": [0, 0, 0, 0, 0, 0, 0], "Rh from the precursor alone, if its residues can form solids, and its carbon graphite, with no barrier": [0, 0.0057, 0.76, 11, 74, 790, 7000], "C left in broken ligands by its first dose": [11, 10, 10, 10, 9.3, 8.6, 8.4], "at_400_°C_where_the_cycles_give_no_growth": {"left_on_each_nm2": {"C*": 8.4}}}, "rev-vdW-DF2, if every adsorbate crowds every other": {"50 to 650 °C": "no growth of Rh, with solid C favoured"}}, "one_simulated_cycle": {"about": "Cycle 50 of rev-vdW-DF2's simulation at 400 °C, on each nm². Only the largest amounts are given.", "doses": [{"dose": "Rh(CH2CHCH2)(CO)2", "gases_given_off_less_taken_up": {}, "left_after_its_purge": {"C*": 12}}, {"dose": "CH3OH", "gases_given_off_less_taken_up": {"H2(g)": 0.074, "CH3OH(g)": -0.065, "HCHO(g)": 0.055, "CO(g)": 0.0099}, "left_after_its_purge": {"C*": 12}}]}, "simulated_window_up_to_400_°C": {"rev-vdW-DF2": "none", "r²SCAN+rVV10": "none", "optB88-vdW": "none", "RPBE": "none", "agreement": "No functional has one.", "rev-vdW-DF2, if every adsorbate crowds every other": "none"}}